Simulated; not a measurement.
{"formula": "HfO2", "space_group": "P4_2/nmc", "property": "band gap's change with temperature", "method": {"name": "the non-adiabatic theory of Allen, Heine and Cardona, with r²SCAN's electrons and harmonic phonons from displaced atoms in a supercell", "program": "VASP 6.6.1, with our DFT code for the Born charges and the electronic permittivity; UPET 0.3.1 for the learned potentials; phonopy 4.13.0 to test the phonons; and our own scripts for the force constants, the longest polar waves and Fröhlich's estimate", "known_error": "In our tests on tetrahedral group IV, III–V and II–VI semiconductors, 12 slopes near 300 K were typically 12% off measurement, mostly too gentle, and 15 zero-point shifts 40% off (most against the values in Miglio et al., arXiv:2011.12765), mostly too large in size, but other crystals may err far more: in LiH the method missed nearly all of the gap's measured fall from 0 to 300 K."}, "notes": ["The phonons were calculated in one supercell, of 48 atoms and with one wave vector for its electrons, and interpolated to a mesh of 20×20×16, with a correction for longer polar waves.", "A broadening of the levels by 20 meV leaves the polar phonons' part of the slope unsure by about 20%, and usually too steep.", "With Hf, spin–orbit coupling can change an edge and its shift.", "Each shift, and each change of the cell, is from the static crystal, whose atoms are at rest. A band edge's shift is positive upward in energy. The edges' wave vectors are the ground state's, and a real or warm crystal may order its valleys otherwise. Excitons, spin–orbit coupling and the phonons' anharmonicity are left out.", "Fröhlich's binding, αħω, is what the field of the polar phonons alone would give a carrier at its band edge, and is only for comparison. Its mass is the square of the mean of √m over directions and over the edge's bands, a polar phonon's energy from the edge.", "The remaining notes are on the crystal's structure and ground state.", "The gap in r²SCAN is typically 20 to 30% too narrow, by our tests."], "caution": "Some of these results are doubtful; see the notes after them.", "structure": {"origin_choice": 2, "cell": {"a": 3.577, "c": 5.202}, "sites": [["Hf", "2a", 0.75, 0.25, 0.75], ["O", "4d", 0.25, 0.25, 0.0539]], "relaxed_in": "r²SCAN", "starting_structure": "a calculated one from the Materials Project"}, "values": {"slope_at_300_K_meV_per_K": null, "zero_point_shift_meV": null, "shift_at_300_K_meV": null}, "ground_state": {"method": "r²SCAN", "program": "our DFT code", "energy_above_hull_meV_per_atom": 48, "band_gap_eV": 5.27, "band_gap_with_spin_orbit_eV": 5.27, "magnetic_order": "none"}, "notes_on_the_results": {"notes": ["No value is given.", "In r²SCAN a phonon branch is imaginary or nearly so between the wave vectors that were calculated.", "Either the crystal is close to a distortion or the interpolation fails, and harmonic averages can't be trusted.", "The run's numbers follow all the same, and may be far off.", "At a fixed lattice, zero-point motion moves the valence edge (at Z) by +248 meV and the conduction edge (at Γ) by −256, and so the gap by −504.", "At 300 K these are +376, −352 and −728 meV.", "For comparison, the long-range field of polar phonons alone would bind a hole by 239 meV (α = 4, with ⟨√m⟩² = 1.7 electron masses), and an electron by 179 meV (α = 3, with ⟨√m⟩² = 0.94 electron masses).", "That is Fröhlich's αħω, with ε∞ = 4.7, an ε₀ of about 87, which is too large to be sure of, and a mean polar phonon of 60 meV.", "The phonons' mean energy is 45 meV.", "The atoms' root mean square displacements along one axis at 0 and 300 K are, in pm: O 5.5 and 10.0; Hf 3.0 and 8.3.", "The crystal distorts, or has imaginary modes at rest or under a slight strain, in the learned potential PET-OMAD, which relaxes the structure in place of DFT.", "The thermal expansion is left out, since in the learned potential PET-MAD, which relaxes the structure in place of DFT, the crystal's phonons, averaged over its pulls and pushes, have an imaginary mode of 49i cm⁻¹.", "It may be unstable, or turn so under a slight strain, but a potential can also invent such a mode.", "Without the expansion there are no totals.", "At a fixed lattice, the gap changes by −1.163 meV/K near 300 K.", "None of these shifts is settled.", "Halving that mesh moves the shifts at 0 and 300 K by 22 and 9 meV, and the slope by 0.08 meV/K.", "Another valley lies close to the valence edge, and may shift differently.", "Some phonons come out imaginary or next to zero from the interpolation, and the imaginary ones are left out.", "In VASP's runs for the vibrations, the gap between the wave vectors of the ground state's edges is 5.23 eV before any shift.", "The remaining notes are on the crystal's structure and ground state.", "The crystal lies 48 meV per atom above another structure of this formula, a measured one (COD 1528988) in space group P2_1/c."]}, "run_times": {"this_property": ["Our DFT code, r²SCAN single point (6 atoms, 150 k-points): 2 s on 4 vCPUs (AMD EPYC).", "Our DFT code, r²SCAN DFPT permittivity and Born charges with their ground state (6 atoms, 150 k-points, 600-point k-mesh for the field's response in a reduced basis): 66 s on 4 vCPUs (AMD EPYC).", "The learned potential PET-OMAD, relaxation, and quasi-harmonic phonons in supercells (6-atom unit cell): 67 s on 4 vCPUs (AMD EPYC).", "The learned potential PET-MAD, relaxation, and quasi-harmonic phonons in supercells (6-atom unit cell): 1.9 min on 4 vCPUs (AMD EPYC).", "Our DFT code, r²SCAN single point with band energies, 2 runs (6 atoms, 150 k-points, bands at 10 k-points): 5 s each on 4 vCPUs (Intel Xeon)."]}}